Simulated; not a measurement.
{"formula": "NaInNpCl6", "space_group": "P-31c", "property": "magnetic ground state among collinear orders", "method": {"name": "r²SCAN+rVV10", "program": "dft", "known_error": "On compounds of Ce, Yb and the actinides in our tests, it told rightly whether a magnet has a net moment or is an antiferromagnet in 29 of 41, and gave moments to 30 of 43 that have no magnetic order."}, "notes": ["The moments are spins alone, and a site's is that within a sphere whose radius is about 0.4 of its atom's shortest bond.", "The values with spin–orbit coupling rest on a further run, with no atom moved and the spins started along c. All the others leave it out. A small change in an actinide's spin doesn't show that the coupling matters little.", "A partly filled 5f shell has several states in r²SCAN, and a calculation can end in one that is up to 0.1 eV per atom above the lowest, with another gap and another ranking of the magnetic orders.", "The moments on neptunium are the spins alone, without the orbital moment, which opposes the spin and is usually as large or larger. The real moments on neptunium, and their order, may be quite different, or they may vanish.", "r²SCAN puts the filled 5f levels of neptunium too high and the empty ones too low, so the real gap may be much wider than r²SCAN's, as it was by 1.5 to 2 eV in our tests of three dioxides."], "caution": "Some of these results are doubtful; see the notes after them.", "values": {"magnetic_order": "ferromagnetic", "kind_of_order_is_decided_in_this_method": false, "net_moment_μB_per_formula_unit": 3.0, "magnetisation_T": 0.13, "site_moments_μB": {"Np": 2.88}, "with_spin_orbit": {"sizes_of_spin_moments_μB": {"Np": 2.73}, "net_spin_moment_μB_per_formula_unit": 2.87}, "without_it_on_the_same_k_points": {"sizes_of_spin_moments_μB": {"Np": 2.88}, "net_spin_moment_μB_per_formula_unit": 3.0}, "list_of_orders": [{"order": "spins opposed in none of the Np–Np pairs at 7.04 Å and all at 7.60 Å", "energy_meV_per_magnetic_atom": -0.1}, {"order": "parallel spins", "energy_meV_per_magnetic_atom": 0}, {"order": "spins opposed in none of the Np–Np pairs at 7.04 Å and half at 7.60 Å", "energy_meV_per_magnetic_atom": 0.1}, {"order": "spins opposed in 2/3 of the Np–Np pairs at 7.04 Å and 1/3 at 7.60 Å", "energy_meV_per_magnetic_atom": 0.1}]}, "structure": {"cell": {"a": 7.039, "c": 12.836}, "sites": [["Na", "2c", "1/3", "2/3", 0.25], ["In", "2b", 0, 0, 0], ["Np", "2d", "2/3", "1/3", 0.25], ["Cl", "12i", 0.0172, 0.3749, 0.6332]], "relaxed_in": "r²SCAN+rVV10", "starting_structure": "a calculated one from the Alexandria database"}, "ground_state": {"method": "r²SCAN+rVV10", "program": "dft", "energy_above_hull_meV_per_atom": 118}, "notes_on_the_results": {"notes": ["By their coarse meshes of k-points, the list's energies can be several meV off.", "The magnetic order is undecided, since the lowest states are too close to rank with confidence. One of them has opposed spins and no net moment, and the values are for another. The spins lie 7.0 Å or more apart and hardly couple, so they would be paramagnetic at all but the lowest temperatures.", "This is the lowest state found from seven collinear starts. The list's distances and energies, per Np, are from rougher runs with fewer k-points, on the structure relaxed from parallel spins. With the full k-points, and relaxed only where that promised a gain, the best other state lies 0.1 meV per Np higher. In the rougher runs, an opposed order at +0.1 meV per Np has a gap in r²SCAN+rVV10 that is 0.07 eV wider than parallel spins'. The list leaves out further states, from +0.3 up."]}}